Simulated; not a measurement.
{"material": "amorphous SiO₂/largely crystalline HfO₂ with an oxide layer of 50% La and 50% Nb", "family": "dipole layers between amorphous silica and largely crystalline hafnia", "design": {"dopant": "La", "codopant": "Nb", "share": 50}, "added_cations_1e14_per_cm2": {"La": 3.63, "Nb": 3.63}, "method": "Learned potentials made this structure. NEP89 quenched the two films, and PET-MAD relaxed them, and then, with every mass set to 25 u, melted the middle of the stack at 5000 K, held it at 3200 K for 4.5 ps, cooled it to 1400 K in 9 ps and then to 100 K, and relaxed it. r²SCAN at 500 eV (PAW, Γ point, dipole correction) then relaxed it for up to 12 steps, towards 0.12 eV/Å. Atoms tagged 0 stayed where the potentials put them, and those tagged 2 moved as one body. The undoped stacks' and crystalline oxides' values were calculated beforehand in the DFT code, with the same PAW files. A threshold shift is the vacuum step of a blank, which is the same stack with a layer of HfO₂, less this stack's.", "check_against_measurements": "This method missed its check: for six elements, differences between mean shifts were 0.32 V off, where 0.25 was allowed and predicting no change gives 0.44. That supports a large change's direction, and not its size. The other quantities are unchecked. No measured shift was compared for Nb.", "limits": "There is no silicon channel, gate metal or fixed charge, and the layer was put at the interface by hand. The potentials have no explicit long-range electrostatics. PET-MAD's energies favour large dipoles more than r²SCAN's do, so it probably exaggerates differences between layers. The slab's free faces can set its gap. The melt's height is fixed by an assumed volume for each oxide, which the added thickness mostly repeats.", "note": "This is one small glass. Its step scatters from glass to glass by 0.6 to 1.2 V, depending on the layer, so only the mean of many is a prediction. A state's shares are as the DFT code divides it among the atoms, and another division would give other shares.", "zero_of_the_shifts": "The blank only adds HfO₂ to HfO₂, which should shift nothing, yet its vacuum step lies 0.26 ± 0.05 V from that of the stack with no layer, for an unknown cause. So the zero of these shifts is unsure by about that much, and those from the blank were mostly more negative than the measured ones.", "threshold_shift_of_all_cells_V": {"mean": -0.347, "standard_error": 0.067, "cells": 127, "mean_from_the_stack_with_no_layer": -0.077}, "r2SCAN": {"vacuum_step_hafnia_less_silica_eV": -1.603, "slab_gap_eV": 3.405, "highest_filled_state_shares": {"O": 0.95, "Si": 0.0, "Hf": 0.04, "La": 0.0, "Nb": 0.0}, "lowest_empty_state_shares": {"O": 0.32, "Si": 0.01, "Hf": 0.02, "La": 0.02, "Nb": 0.63}, "threshold_shift_V": -0.072, "largest_force_left_eV_per_angstrom": 0.305, "dopants": {"La": {"effective_coordination_number": 5.61, "oxygen_bond_angstrom": 2.44, "share_of_its_oxygens_on_Si": 0.33, "share_of_its_oxygens_on_Hf": 0.67}, "Nb": {"effective_coordination_number": 5.34, "oxygen_bond_angstrom": 1.946, "share_of_its_oxygens_on_Si": 0.25, "share_of_its_oxygens_on_Hf": 0.55}}, "Si_O_Si_bridges": 42, "oxygens_on_one_Si": 12, "O_O_bonds": 0}, "structure_from_the_learned_potentials": {"cell_angstrom": [10.5, 10.5, 30.0], "elements": "O O O Si O O O Si Si Si O O O O Si O O O O O O O O O O Si Si O O O Si Si O Si O O Si O O O Si Si Si O Si O O Si O O O O O O O O Si O Si O O Si Si O Si O Si Si O Si O O O Hf O O Hf O O Hf O O O Hf O O Hf Hf Hf O O Hf Hf O O O Hf Hf O O O O O O O Hf O Hf Hf Hf O O O O O O O Hf O O Hf O O Hf O Hf O O O Hf Hf O Hf O O O O O O O O Hf Hf O O O O O O O O La O La O O Nb O Nb O La O Nb O O Nb La O", "tags": "100111011010110110000010100110101110001000001010011100100010110000110111221221111112122221112211212222122111121212221111221121111111212112222121111111111111111111111111", "positions_angstrom": [[6.454, 9.677, 12.564], [8.244, 7.063, 5.288], [1.873, 1.411, 7.107], [2.605, 2.816, 14.576], [1.127, 4.605, 11.967], [2.235, 6.252, 10.3], [1.326, 9.439, 7.376], [6.967, 5.5, 11.055], [9.903, 2.756, 9.707], [7.905, 9.722, 8.583], [6.608, 1.471, 11.768], [9.821, 8.393, 6.566], [7.631, 6.676, 11.924], [6.583, 2.314, 17.017], [4.308, 3.884, 6.496], [3.032, 9.154, 12.608], [5.865, 3.109, 9.927], [9.495, 9.501, 8.913], [7.973, 9.884, 5.372], [5.726, 4.216, 5.773], [7.394, 2.097, 5.64], [3.8, 10.243, 7.601], [7.47, 4.077, 11.654], [7.485, 3.846, 7.689], [7.363, 5.767, 9.511], [7.238, 3.66, 6.076], [0.405, 1.994, 6.856], [0.712, 2.484, 10.641], [3.156, 6.223, 12.6], [1.698, 5.361, 7.843], [4.504, 6.728, 11.815], [2.68, 9.256, 8.224], [3.235, 3.567, 10.715], [3.514, 9.318, 11.101], [8.505, 2.116, 10.253], [7.784, 0.582, 7.702], [1.443, 4.853, 6.312], [3.001, 4.612, 5.802], [4.185, 2.555, 14.581], [8.394, 4.509, 5.298], [8.338, 4.94, 8.547], [3.43, 1.327, 7.496], [1.965, 6.646, 8.782], [0.536, 7.417, 8.839], [6.188, 0.015, 11.19], [4.382, 4.26, 8.1], [9.515, 4.321, 9.499], [0.031, 8.687, 7.969], [7.431, 8.528, 7.544], [2.481, 9.556, 9.837], [2.095, 2.501, 13.018], [5.319, 7.225, 13.116], [0.649, 3.451, 6.219], [0.347, 5.81, 5.509], [7.058, 9.9, 9.959], [4.195, 2.248, 6.409], [9.213, 5.822, 5.824], [9.158, 5.789, 7.451], [7.123, 2.702, 10.872], [9.852, 1.128, 5.976], [4.355, 7.926, 10.752], [1.852, 3.209, 11.571], [8.248, 0.815, 6.148], [3.086, 7.684, 8.163], [8.273, 8.459, 6.129], [10.147, 2.132, 8.252], [1.726, 6.067, 11.82], [4.313, 3.317, 9.477], [3.798, 1.894, 8.969], [7.992, 1.44, 16.967], [4.624, 0.008, 10.892], [5.342, 5.54, 11.124], [9.22, 1.069, 22.437], [5.296, 9.905, 23.137], [1.922, 1.948, 15.837], [4.022, 2.763, 24.335], [5.496, 6.226, 22.825], [3.966, 9.874, 20.278], [1.6, 7.413, 18.691], [2.652, 4.237, 20.598], [2.232, 4.341, 15.068], [1.278, 2.48, 21.037], [9.263, 9.937, 20.534], [2.916, 7.788, 24.081], [3.856, 5.714, 19.911], [1.128, 4.439, 22.642], [5.39, 2.693, 22.795], [7.85, 1.026, 23.973], [0.458, 6.435, 22.625], [7.039, 8.91, 18.743], [6.8, 8.015, 14.905], [7.633, 0.808, 20.422], [2.676, 4.442, 23.944], [3.477, 9.743, 24.53], [8.964, 3.812, 22.239], [9.464, 7.595, 18.678], [0.057, 2.637, 22.902], [2.499, 0.812, 20.639], [6.095, 8.174, 23.626], [6.944, 6.013, 24.322], [3.882, 4.346, 22.299], [6.41, 4.411, 22.418], [3.64, 6.46, 16.724], [8.81, 9.547, 23.935], [1.221, 8.383, 23.172], [0.171, 5.957, 19.273], [1.528, 4.363, 18.867], [0.415, 8.096, 17.166], [8.024, 4.189, 20.402], [8.071, 7.647, 23.496], [3.776, 2.622, 20.128], [9.218, 2.696, 24.454], [0.42, 5.82, 17.048], [1.545, 2.772, 24.507], [1.646, 6.197, 24.386], [1.2, 0.78, 22.966], [4.264, 1.07, 17.518], [8.15, 8.208, 20.359], [3.111, 9.294, 17.946], [6.884, 9.438, 21.34], [10.307, 9.876, 22.373], [3.949, 7.816, 22.423], [0.669, 10.045, 16.978], [5.325, 2.683, 18.742], [6.233, 0.083, 24.712], [5.08, 5.942, 18.217], [7.174, 6.845, 21.68], [8.943, 2.447, 20.234], [9.522, 7.956, 22.036], [2.908, 7.99, 20.124], [2.371, 4.982, 16.915], [4.111, 4.102, 17.706], [7.982, 4.339, 23.82], [9.242, 7.868, 16.011], [6.513, 0.964, 22.408], [1.629, 6.366, 20.939], [6.478, 2.672, 20.589], [6.743, 2.778, 24.303], [9.374, 6.072, 23.832], [3.899, 0.966, 22.459], [4.101, 6.054, 24.344], [7.437, 8.518, 16.798], [2.775, 1.162, 24.105], [1.513, 9.559, 20.863], [9.41, 5.72, 14.389], [3.308, 10.201, 15.359], [5.473, 9.236, 16.7], [8.461, 0.868, 18.407], [7.704, 0.12, 16.046], [4.769, 7.794, 19.144], [1.927, 1.101, 18.759], [5.399, 0.894, 15.316], [9.093, 2.574, 16.542], [10.444, 2.276, 18.576], [9.02, 8.542, 13.368], [9.538, 5.752, 20.877], [5.012, 9.677, 18.526], [1.241, 7.722, 15.26], [2.426, 0.35, 16.928], [6.42, 4.548, 18.96], [8.569, 5.0, 16.549], [6.79, 6.582, 17.184], [7.173, 8.068, 13.153], [0.701, 7.09, 12.501], [5.967, 0.704, 19.236], [10.212, 7.294, 14.141], [3.564, 8.033, 14.675], [9.198, 4.531, 18.701]]}, "structure_after_r2SCAN": {"cell_angstrom": [10.5, 10.5, 30.0], "elements": "O O O Si O O O Si Si Si O O O O Si O O O O O O O O O O Si Si O O O Si Si O Si O O Si O O O Si Si Si O Si O O Si O O O O O O O O Si O Si O O Si Si O Si O Si Si O Si O O O Hf O O Hf O O Hf O O O Hf O O Hf Hf Hf O O Hf Hf O O O Hf Hf O O O O O O O Hf O Hf Hf Hf O O O O O O O Hf O O Hf O O Hf O Hf O O O Hf Hf O Hf O O O O O O O O Hf Hf O O O O O O O O La O La O O Nb O Nb O La O Nb O O Nb La O", "tags": "100111011010110110000010100110101110001000001010011100100010110000110111221221111112122221112211212222122111121212221111221121111111212112222121111111111111111111111111", "positions_angstrom": [[6.53, 9.747, 12.63], [8.244, 7.063, 5.288], [1.873, 1.411, 7.107], [2.898, 3.195, 14.362], [1.185, 4.724, 11.946], [2.34, 6.258, 10.261], [1.326, 9.439, 7.376], [7.012, 5.526, 11.042], [9.912, 2.769, 9.705], [7.905, 9.722, 8.583], [6.638, 1.521, 11.82], [9.821, 8.393, 6.566], [7.776, 6.687, 11.847], [6.862, 2.558, 16.665], [4.308, 3.884, 6.496], [3.108, 9.234, 12.563], [5.874, 3.108, 9.93], [9.495, 9.501, 8.913], [7.973, 9.884, 5.372], [5.726, 4.216, 5.773], [7.394, 2.097, 5.64], [3.8, 10.243, 7.601], [7.495, 4.097, 11.652], [7.485, 3.846, 7.689], [7.352, 5.769, 9.484], [7.238, 3.66, 6.076], [0.405, 1.994, 6.856], [0.721, 2.562, 10.649], [3.267, 6.328, 12.574], [1.698, 5.361, 7.843], [4.612, 6.846, 11.837], [2.68, 9.256, 8.224], [3.249, 3.644, 10.654], [3.586, 9.376, 11.067], [8.515, 2.124, 10.257], [7.784, 0.582, 7.702], [1.443, 4.853, 6.312], [3.001, 4.612, 5.802], [4.493, 3.019, 14.315], [8.394, 4.509, 5.298], [8.338, 4.94, 8.547], [3.43, 1.327, 7.496], [1.965, 6.646, 8.782], [0.536, 7.417, 8.839], [6.245, 0.041, 11.233], [4.382, 4.26, 8.1], [9.51, 4.327, 9.497], [0.031, 8.687, 7.969], [7.431, 8.528, 7.544], [2.522, 9.587, 9.829], [2.242, 2.63, 12.953], [5.478, 7.377, 13.09], [0.649, 3.451, 6.219], [0.347, 5.81, 5.509], [7.108, 9.915, 9.994], [4.195, 2.248, 6.409], [9.213, 5.822, 5.824], [9.158, 5.789, 7.451], [7.137, 2.726, 10.871], [9.852, 1.128, 5.976], [4.461, 8.004, 10.722], [1.883, 3.322, 11.527], [8.248, 0.815, 6.148], [3.086, 7.684, 8.163], [8.273, 8.459, 6.129], [10.147, 2.132, 8.252], [1.852, 6.166, 11.794], [4.326, 3.319, 9.461], [3.798, 1.894, 8.969], [8.266, 1.678, 16.61], [4.695, 0.076, 10.883], [5.41, 5.612, 11.172], [9.458, 1.261, 22.114], [5.535, 10.098, 22.815], [2.305, 2.537, 15.787], [4.261, 2.955, 24.012], [5.734, 6.418, 22.502], [4.152, 10.042, 19.737], [1.948, 7.764, 18.509], [2.956, 4.383, 20.264], [2.482, 4.74, 14.689], [1.663, 2.703, 20.747], [9.58, 10.115, 20.19], [3.154, 7.98, 23.759], [4.224, 6.022, 19.746], [1.366, 4.631, 22.319], [5.628, 2.885, 22.472], [8.088, 1.218, 23.65], [0.697, 6.627, 22.302], [7.281, 9.179, 18.41], [7.329, 7.711, 14.768], [7.974, 0.997, 20.085], [2.914, 4.634, 23.622], [3.715, 9.935, 24.207], [9.228, 4.038, 21.92], [9.814, 7.893, 18.39], [0.296, 2.829, 22.579], [2.775, 0.984, 20.332], [6.334, 8.366, 23.304], [7.183, 6.206, 24.0], [4.121, 4.538, 21.976], [6.649, 4.604, 22.095], [3.978, 6.594, 16.469], [9.048, 9.739, 23.612], [1.46, 8.576, 22.849], [0.506, 6.232, 18.926], [1.844, 4.582, 18.563], [0.853, 8.538, 16.95], [8.413, 4.354, 20.019], [8.309, 7.84, 23.174], [4.172, 2.816, 19.89], [9.457, 2.888, 24.132], [0.833, 6.166, 16.792], [1.783, 2.964, 24.184], [1.885, 6.389, 24.063], [1.438, 0.972, 22.644], [4.608, 1.227, 17.207], [8.455, 8.367, 20.029], [3.346, 9.447, 17.097], [7.221, 9.636, 21.01], [10.546, 10.068, 22.051], [4.188, 8.008, 22.101], [0.918, 10.528, 16.68], [5.668, 2.881, 18.455], [6.472, 0.275, 24.39], [5.382, 6.139, 17.967], [7.405, 7.055, 21.357], [9.399, 2.634, 19.914], [9.766, 8.152, 21.725], [3.283, 8.077, 19.943], [2.658, 5.147, 16.598], [4.405, 4.297, 17.528], [8.22, 4.532, 23.497], [9.647, 8.35, 15.807], [6.752, 1.157, 22.086], [1.901, 6.503, 20.646], [6.91, 2.842, 20.238], [6.982, 2.97, 23.98], [9.613, 6.264, 23.51], [4.138, 1.159, 22.136], [4.339, 6.246, 24.021], [7.773, 8.76, 16.508], [3.014, 1.354, 23.783], [1.805, 9.776, 20.637], [9.764, 6.077, 14.259], [3.577, 10.803, 14.873], [5.814, 9.444, 16.23], [8.719, 1.13, 18.065], [7.968, 0.362, 15.696], [4.967, 8.049, 18.683], [2.302, 1.325, 18.45], [5.716, 1.251, 14.831], [9.366, 2.802, 16.164], [10.786, 2.476, 18.144], [9.186, 8.786, 13.114], [9.767, 6.011, 20.48], [5.306, 9.915, 18.095], [1.559, 8.14, 15.043], [2.752, 0.682, 16.554], [6.753, 4.724, 18.667], [8.782, 5.231, 16.241], [7.141, 6.826, 17.096], [7.406, 8.1, 13.041], [0.864, 7.303, 12.325], [6.24, 0.879, 18.95], [10.486, 7.684, 13.979], [3.874, 8.42, 14.688], [9.569, 4.741, 18.32]]}, "run_times": ["melt and quench of 2 cells with the learned potential PET-MAD, 64 runs (168 atoms): 2,417 to 5,120 s each on 4 vCPUs (AMD EPYC, Intel Xeon).", "r²SCAN relaxation, 127 runs (168 atoms): 125 to 1,059 s each on 16 vCPUs (AMD EPYC, Intel Xeon).", "HSE06 single point, 4 runs (168 atoms): 414 to 1,059 s each on 16 vCPUs (AMD EPYC, Intel Xeon)."]}